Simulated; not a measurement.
{"formula": "CrPaAsO6", "space_group": "P-31c", "property": "electric field gradients and quadrupole couplings", "method": {"name": "r²SCAN+U (U = 1 eV on Cr)", "program": "dft", "known_error": "In our tests on 74 crystals, none a known magnet or with a U, 83 quadrupole couplings lay typically 10% from the measured ones, but small ones can be far off, and in four salts with nearly degenerate d orbitals Fe's Mössbauer splittings were mostly 1.6 to 3 times too large."}, "notes": ["The gradients are for atoms at rest. Vzz is the tensor's principal value of largest size. A coupling is the size of eQVzz/h, for the isotope's tabulated quadrupole moment Q (Stone, IAEA, INDC(NDS)-0833, 2021).", "Spin–orbit coupling is left out, which can move the gradients at and beside Pa. In our tests it moved some heavy elements' by next to nothing, and Bi's in Bi₂Se₃ by over half.", "The gradients are those of the magnetic state, whose order, uneven filling of the orbitals or slight distortion can give a site a gradient or an asymmetry that the structure's symmetry forbids. Where it makes a site's atoms differ, the largest is given. An NQR line leaves out the hyperfine field of that order, which would split it.", "The remaining notes are on the crystal's structure and ground state.", "Few compounds of Pa have been made, so a missing competing phase is likelier than usual.", "r²SCAN+U can choose the wrong magnetic order, or give one to a crystal that really has none."], "caution": "Some of these results are doubtful; see the notes after them.", "values": {"sites": {"Cr": {"Vzz_1e21_V_per_m2": 0.31, "asymmetry": 0.0, "isotope": "53Cr", "quadrupole_coupling_size_MHz": 1.14, "highest_NQR_line_MHz": 0.57}, "Pa": {"Vzz_1e21_V_per_m2": null}, "As": {"Vzz_1e21_V_per_m2": -0.39, "asymmetry": 0.0, "Vzz_axis": "along c", "isotope": "75As", "quadrupole_coupling_size_MHz": 2.93, "highest_NQR_line_MHz": 1.46}, "O": {"Vzz_1e21_V_per_m2": 10.2, "asymmetry": 0.56, "isotope": "17O", "quadrupole_coupling_size_MHz": 6.32, "highest_NQR_line_MHz": 1.8}}}, "structure": {"cell": {"a": 5.254, "c": 8.707}, "sites": [["Cr", "2c", "1/3", "2/3", 0.25], ["Pa", "2d", "2/3", "1/3", 0.25], ["As", "2b", 0, 0, 0], ["O", "12i", 0.0263, 0.337, 0.1246]], "relaxed_in": "r²SCAN+U (U = 1 eV on Cr)", "starting_structure": "a calculated one from the Alexandria database"}, "ground_state": {"method": "r²SCAN+U", "program": "dft", "energy_above_hull_meV_per_atom": 339, "magnetic_order": "ferromagnetic"}, "notes_on_the_results": {"notes": ["In 10²¹ V/m², Vzz comes out as +41.2 (asymmetry 0.00) at Pa. That isn't given as a value, since the f shell may be partly filled, and this calculation can't be relied on for which of its orbitals are filled.", "By Löwdin's projections, As's p orbital along the axis of Vzz holds 0.63 electrons, and the two across it 0.63 each on average. These counts move charge from anions to cations, so they compare only between sites with like neighbours, and to about 0.03 electron. In our tests an imbalance of under 0.2 electron followed the gradient poorly.", "At Cr and O, a coarser mesh of k-points may change the gradient by up to a quarter, or by 0.04 × 10²¹ V/m² where it is small.", "The remaining notes are on the crystal's structure and ground state.", "The electrons with a U may settle in several states, and this is the lowest that a search found in this cell.", "The crystal comes out as a metal with its U, which suits insulators: a U favours moments, and an order of charges or orbitals that would open a gap can be missed."]}, "run_times": {"this_property": ["r²SCAN+U single point with electric field gradients, 2 runs (18 atoms, spin-polarised): 30 s (600 k-points) and 82 s (1,152 k-points) on 16 vCPUs (Intel Xeon).", "r²SCAN+U single point (18 atoms, 600 k-points, spin-polarised): 28 s on 16 vCPUs (AMD EPYC).", "Together these used 37 vCPU-minutes."]}}